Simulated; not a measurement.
{"formula": "C17H20O2", "space_group": "P-1", "property": "effective masses", "method": {"name": "r²SCAN+rVV10 without spin–orbit coupling or phonons, as the bare bands' conductivity masses, averaged over each edge's carriers at 300 K", "program": "The DFT code and BoltzTraP2 26.3.1"}, "notes": ["A carrier's mass is the harmonic mean over directions.", "The distance to the next band is the least at one k-point, among the states within 0.1 eV of the edge.", "A density-of-states mass gives the effective density of states at 300 K, and can lie under the conductivity mass where a band isn't parabolic.", "The remaining notes are on the crystal's structure and ground state.", "In a crystal of molecules, the gap in r²SCAN+rVV10 was typically 35 to 45% narrower than by G₀W₀ in our tests."], "structure": {"cell": {"a": 6.603, "b": 9.083, "c": 11.12, "alpha": 92.97, "beta": 101.51, "gamma": 104.4}, "sites": [["C", "2i", 0.0277, 0.4473, 0.2244], ["C", "2i", 0.0388, 0.0702, 0.3288], ["C", "2i", 0.0494, 0.7153, 0.009], ["C", "2i", 0.0527, 0.1042, 0.6875], ["C", "2i", 0.0583, 0.5226, 0.3413], ["C", "2i", 0.0833, 0.1847, 0.8167], ["C", "2i", 0.1137, 0.8158, 0.13], ["C", "2i", 0.1548, 0.3472, 0.0553], ["C", "2i", 0.1999, 0.433, 0.1734], ["C", "2i", 0.2255, 0.6871, 0.959], ["C", "2i", 0.2402, 0.9783, 0.1104], ["C", "2i", 0.2662, 0.5885, 0.4072], ["C", "2i", 0.2791, 0.1262, 0.3877], ["C", "2i", 0.4085, 0.5012, 0.2417], ["C", "2i", 0.4251, 0.0394, 0.3429], ["C", "2i", 0.4413, 0.5788, 0.3571], ["C", "2i", 0.444, 0.0494, 0.2091], ["H", "2i", 0.0022, 0.1149, 0.2399], ["H", "2i", 0.0454, 0.8787, 0.6119], ["H", "2i", 0.0442, 0.8443, 0.3813], ["H", "2i", 0.0795, 0.4691, 0.6223], ["H", "2i", 0.1315, 0.052, 0.102], ["H", "2i", 0.1727, 0.3037, 0.8168], ["H", "2i", 0.1907, 0.1353, 0.8806], ["H", "2i", 0.2125, 0.1308, 0.667], ["H", "2i", 0.2242, 0.767, 0.1927], ["H", "2i", 0.2907, 0.3313, 0.0201], ["H", "2i", 0.2931, 0.6491, 0.498], ["H", "2i", 0.2886, 0.975, 0.022], ["H", "2i", 0.2982, 0.1187, 0.4872], ["H", "2i", 0.3354, 0.2478, 0.3764], ["H", "2i", 0.3753, 0.9192, 0.3597], ["H", "2i", 0.4138, 0.9165, 0.5982], ["H", "2i", 0.3977, 0.3685, 0.5902], ["H", "2i", 0.4339, 0.0073, 0.8069], ["H", "2i", 0.5032, 0.1694, 0.1945], ["H", "2i", 0.4583, 0.5094, 0.7982], ["O", "2i", 0.1772, 0.6113, 0.841], ["O", "2i", 0.413, 0.7244, 0.0111]], "relaxed_in": "r²SCAN+rVV10", "starting_structure": "a measured one from the Crystallography Open Database"}, "values": {"electron_mass_mₑ": 20, "electron_masses_by_direction_mₑ": {"at 7° from [1−10]": 13, "at 25° from the normal to the bc plane": 21, "at 6° from c": 42}, "electron_density_of_states_mass_mₑ": 10, "effective_density_of_conduction_states_at_300_K_per_cm3": 8.5e+20, "conduction_bottom_at": "Γ", "distance_to_the_next_conduction_band_eV": 0.16, "hole_mass_mₑ": 5.5, "hole_masses_by_direction_mₑ": {"at 20° from [111]": 2.5, "at 7° from [1−11]": 7.7, "at 28° from [10−1]": 46}, "hole_density_of_states_mass_mₑ": 6.4, "effective_density_of_valence_states_at_300_K_per_cm3": 4.1e+20, "valence_top_at": "Γ", "distance_to_the_next_valence_band_eV": 0.03}, "ground_state": {"method": "r²SCAN+rVV10", "program": "dft", "energy_above_hull_meV_per_atom": 130, "magnetic_order": "none"}, "notes_on_the_results": {"notes": ["The remaining notes are on the crystal's structure and ground state.", "Its volume ends 8% smaller than in the measured structure from which it began. The calculation leaves out thermal and zero-point expansion."], "on_the_method": {"known_error": "We have no test on crystals of molecules or on bands as narrow as its electrons' and holes', whose masses depend strongly on the functional, and whose real carriers often hop as small polarons."}}, "run_times": {"this_property": ["r²SCAN+rVV10 single point with band energies, 6 runs (78 atoms, 18 k-points): from 13 s (bands at 52 k-points) to 51 s (bands at 320 k-points) on 16 vCPUs, summing to 3.2 min.", "BoltzTraP2, band interpolation and Boltzmann transport (78 atoms, 4 bands, 583 irreducible k-points): 5 s on 4 vCPUs (AMD EPYC).", "Together these used 51 vCPU-minutes."]}}